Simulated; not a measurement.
{"formula": "Rb2KScF6", "space_group": "P2_1/c", "property": "lattice thermal conductivity", "of": {"temperature_K": 300}, "method": {"name": "the phonons' Boltzmann equation with three-phonon, four-phonon and isotope scattering, and wave-like tunnelling between branches, on forces from r²SCAN", "program": "The DFT code, phono3py 4.13 and FourPhonon 1.3, with our own scripts for the force constants", "known_error": "In our tests near 300 K, some in PBEsol, crystals that were too anharmonic for this method or had imaginary modes came out at 0.3 to 4 times the measured value."}, "notes": ["An element's sites are numbered in the order in which the structure lists them.", "Wavevectors q are in the reciprocal axes of the conventional cell.", "The remaining notes are on the crystal's structure and ground state.", "The gap of a halide in r²SCAN is typically 25 to 35% too narrow, by our tests."], "caution": "Some of these results are doubtful; see the notes after them.", "structure": {"cell": {"a": 6.345, "b": 6.39, "c": 10.987, "beta": 125.09}, "sites": [["Rb", "4e", 0.2567, 0.0318, 0.7501], ["K", "2a", 0, 0, 0], ["Sc", "2d", 0.5, 0, 0.5], ["F", "4e", 0.2155, 0.0193, 0.2808], ["F", "4e", 0.2785, 0.6863, 0.0318], ["F", "4e", 0.355, 0.2457, 0.0375]], "relaxed_in": "r²SCAN", "starting_structure": "a measured one from the Crystallography Open Database"}, "values": {"conductivity_W_per_m_K": null}, "ground_state": {"method": "r²SCAN", "program": "dft", "energy_above_hull_meV_per_atom": 0, "magnetic_order": "none"}, "notes_on_the_results": {"notes": ["The conductivity isn't settled, since at 300 K the calculated widths of its phonons are on average 33.5% of their frequencies, counting none as over 100%, and we trust this perturbation theory only up to 8%. Without four-phonon scattering, whose calculated rates are unsure once they are so high, the mean width would be 15.1%. The fitted force constants give no imaginary phonon.", "The solution itself came to 0.50 W/(m K), as a mean over directions. That and the figures below may be far off, and count as no values. In our tests, crystals that were too anharmonic mostly came out at 0.4 to 0.9 times their measured conductivities, but CuI at 4 times. The force constants were fitted to the forces in 70 randomly displaced supercells, with Born charges found by perturbation theory with r²SCAN.", "By direction, the solution came to 0.50 W/(m K) along a, 0.50 along b and 0.49 along c.", "The heat capacity is 2.05 MJ/(m³ K). In displacements as large as classical thermal motion's, the cubic forces are 25% of the harmonic ones. The strongest bonds set that figure, which says little of a loosely held atom. Over all the modes, most of which carry little heat, the phonons' widths are on average 33.5% of their frequencies, and would be 15.1% without four-phonon scattering. Four-phonon collisions make 44% of the scattering of those that carry the heat.", "Half of the heat is carried by phonons below 146 cm⁻¹, and nine tenths below 493, in a spectrum that reaches 540 and whose widest gap runs from 288 to 387. Half is carried by free paths of over 0.28 nm, in modes that hold 6.6% of the heat capacity. Half is carried by phonons that are faster than 1.3 km/s, and half by those that live longer than 0.23 ps. These medians follow whichever modes still carry the heat, so more scattering can raise them.", "By frequency, in steps of 100 cm⁻¹ from zero, the shares of the heat are 39, 22, 20, 1, 10 and 8%. By branch, counted from the lowest at each wavevector, the first 6 carry 9, 11, 8, 1, 1 and 0%, and the other 54 together 70%.", "These are the 8 modes with the largest shares of the heat on this mesh of 315 wavevectors, each with its number of equivalent wavevectors, its frequency, speed and lifetime, and their joint share: branch 3 at q = (0, 1/7, 0), ×2, 27 cm⁻¹, 3.1 km/s, 1.3 ps, 2.0%; branch 1 at q = (0, 1/7, 0), ×2, 14 cm⁻¹, 1.8 km/s, 3.0 ps, 1.6%; branch 2 at q = (0, 1/7, 0), ×2, 19 cm⁻¹, 2.2 km/s, 2.0 ps, 1.6%; branch 2 at q = (0, 0, 1/5), ×2, 14 cm⁻¹, 1.9 km/s, 3.1 ps, 1.6%; branch 3 at q = (0, 0, 1/5), ×2, 31 cm⁻¹, 3.7 km/s, 0.75 ps, 1.5%; branch 2 at q = (1/9, 0, 0), ×2, 17 cm⁻¹, 2.3 km/s, 1.8 ps, 1.4%; branch 3 at q = (1/9, 0, −1/5), ×2, 27 cm⁻¹, 3.9 km/s, 0.64 ps, 1.3%; branch 3 at q = (1/9, 0, 0), ×2, 27 cm⁻¹, 3.4 km/s, 0.67 ps, 1.1%. The modes nearest Γ also stand for the longer waves that the mesh misses, so their shares, and those of the lowest frequencies, depend on the mesh. The four-phonon rates are sampled at random, so the lifetime and share of a mode that is scattered mostly that way can be far off.", "It would be 21% higher without four-phonon scattering, the same with one isotope of each element, and the same by relaxation times, which treat every collision as resisting the flow. Tunnelling between modes gives 82% of it, or 0.41 W/(m K), which is left out of the shares of the heat above. In grains of 100 nm, whose walls scatter every phonon, it is 0.50 W/(m K), or 100% as much. That includes 0.41 W/(m K) of tunnelling, which was calculated again with the walls' scattering added to the modes' widths. Of the heat in those grains, tunnelling aside, half is carried below 147 cm⁻¹ and nine tenths below 493, and the lowest three branches carry 28%. With tunnelling, the conductivity within such a grain is 0.50 W/(m K) along a, 0.49 along b and 0.49 along c. Tunnelling isn't calculated again for the mean values without four-phonon scattering and with one isotope of each element, but is held at 0.41 W/(m K).", "By the fitted force constants, the lowest optical mode at Γ is 46 cm⁻¹, with 81% of its kinetic energy on F (38% on F3 and 34% on F2) and 19% on Rb; and the lowest mode of the waves that double the cell, at q = (1/2, 0, 0), is 12 cm⁻¹, with 55% of its kinetic energy on F (29% on F1 and 14% on F3) and 38% on Rb. Under 40 cm⁻¹ the fit can be off by tens of cm⁻¹, and can hide a weak instability. A mode can be low because its atoms are heavy, so these shares needn't show which atom is held most loosely.", "At 300 K its phonons are strongly damped. Heat then also shifts their frequencies, which is left out, and can change the value by a third or more.", "In its harmonic spectrum, by frozen waves, a mode at Γ or on the zone's boundary is too soft, beside the calculation's noise, to be sure of its frequency or that it's real."]}, "run_times": {"this_property": ["Drawing of randomly displaced supercells: 2 s on 4 vCPUs (Intel Xeon).", "r²SCAN single point, 70 runs: from 6 s (60 atoms, 4 k-points) to 37 s (100 atoms, 4 k-points) on 16 vCPUs, summing to 15 min.", "r²SCAN single point, 4 runs (80 atoms, 2 k-points): 17 to 18 s each on 4 vCPUs (AMD EPYC), summing to 69 s.", "r²SCAN DFPT permittivity and Born charges with their ground state (20 atoms, 24 k-points, further k-points of its own for the field's response): 15 s on 16 vCPUs (AMD EPYC).", "phono3py and FourPhonon, phonon Boltzmann transport with three-phonon scattering and randomly sampled four-phonon processes, after a fit of force constants to given forces (20 atoms, 315 three-phonon q-points): 6.0 min on 16 vCPUs (AMD EPYC).", "Together these used 5.7 vCPU-hours."]}}